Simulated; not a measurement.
{"material": "amorphous ZrO₂", "defect": "Zr vacancy", "method": "These results are calculated by density functional theory, in the hybrid HSE06 unless a key names another functional. The film is modelled by 6 periodic cells, with no surface, which were chosen from 12 for a low energy and a wide gap. First the learned potential PET-MAD-S 1.6 quenched them from the melt at about 70 K/ps, with springs to keep hot anions from pairing. r²SCAN then aged each by keeping whichever of over 100 local disturbances lowered it, and r²SCAN+rVV10 relaxed it to zero stress. Plain r²SCAN then relaxed its atoms once more. Each site is a random Zr atom of a cell. The film only relaxes about the defect, and isn't melted or annealed with it. The search can move the defect by a bond or more, and to another place at each charge. Our plane-wave PAW DFT code relaxed each charge at fixed volume and spin, first in r²SCAN (500 eV) from distorted starts and from the neighbouring charges' structures, and then in HSE06 (450 eV) from the best of those, at Γ. Spin–orbit coupling and zero-point motion are left out. Charged cells have Kumagai and Oba's correction, and vertical levels that of Gake et al., both in our own code, with the film's dielectric constants from perturbation theory in r²SCAN, at Γ in one to three of its cells.", "known_error": "In our tests, mostly on vacancies, H and main-group guests in oxides and nitrides, a site's thermodynamic level in HSE06 moved by 0.05 eV in VASP at the same structures (root mean square), by 0.2 in a cell four times as large, and by 0.2 with 60% more starts, which moved a mean of six sites by 0.1. Most hardly moved, and a few by 1 eV or more. Those starts moved HSE06's vertical levels by 0.4 eV, and formation energies in both HSE06 and r²SCAN by 0.2, apart from two sites in Si₃N₄. Where we compared them, HSE06's gaps of such cells lay from about 1.5 eV under measured ones (SiO₂ and AlN) to about 1 over (Nb₂O₅), so whether a level near an edge is in a real film's gap isn't settled.", "check_against_measurements": "In HSE06, eleven vertical levels in amorphous oxides were 0.9 eV from measured absorption, photoemission and detrapping energies (root mean square), which misses our bar of 0.6, though an absorption also has the attraction that these leave out. The error in a change was 1.2 eV, against 2.1 for predicting none. HSE06's thermodynamic levels in two silicate glasses failed against redox potentials in melts: under 80% of pairs were in order, and changes were worse than predicting none. A melt compensates each charge and these cells don't, and the errors follow the defect's charge, by about 1 eV for each unit.", "definitions": "A level is the Fermi level at which two relaxed charges are equal in energy, whatever barrier lies between them. A vertical level keeps the atoms of its first charge, and has no attraction between electron and hole. Each method's edges are its own highest filled and lowest empty levels of the same cell with nothing added. They can be tail states, and they and the film's own traps can lie on the miscoordinated atoms that a fast quench leaves. U is the level at which a charge gains an electron less that at which it loses one. It is given only at sites where every carrier is on or beside the defect, so its mean needn't be the difference of the mean levels. A carrier counts as spread if under about half of it lies in a sphere of 15 atoms' volume. So small a cell can't hold a shallow, hydrogen-like state. A state with no unpaired electron is spin-restricted. Each method has its own state of each charge, which is the lowest that it found, except that one with a spread carrier has to be 0.7 eV lower to count, and one with a carrier trapped elsewhere 0.5 eV. Charges that weren't tried can be lower, as the film itself can trap further carriers. A bond is any contact within 0.45 Å of the covalent radii's sum that no third atom bridges at over 80°. Formation energies have the Fermi level at the method's own valence edge, and exchange atoms with ω-Zr. They leave out what the glass itself gained, where undoing the defect shows a gain. An atom's spin or share is that in its Voronoi cell.", "charges_tried": ["−2", "−3", "−4"], "site": "1 of 6", "place_angstrom": [0.68, 5.1, 1.08], "bonds_of_the_Zr_that_was_there_in_r2scan": "O at 2.05, O at 2.07, O at 2.08, O at 2.10, O at 2.13, O at 2.17 Å", "the_host_cells_atoms_by_number_of_bonds_in_r2scan": {"O": {"2": 1, "3": 48, "4": 23}, "Zr": {"5": 1, "6": 12, "7": 23}}, "structure_before_relaxing_made_from_the_r2scan_host": {"lattice_angstrom": [[10.781, -0.243, 0.271], [-0.239, 11.402, 0.036], [0.272, 0.034, 10.858]], "positions_angstrom": {"O1": [11.08, 0.84, 10.55], "O2": [0.97, 1.37, 7.25], "O3": [10.12, 6.13, 8.56], "O4": [5.57, 4.63, 1.1], "O5": [1.54, 9.35, 1.35], "O6": [9.0, 8.12, 9.72], "O7": [5.75, 11.24, 7.45], "O8": [2.54, 5.81, 5.42], "O9": [9.94, 6.13, 0.72], "O10": [10.01, 3.56, 1.99], "O11": [0.52, 10.02, 9.43], "O12": [8.1, 4.27, 5.64], "O13": [11.04, 8.69, 3.85], "O14": [5.45, 4.95, 3.89], "O15": [10.36, 9.97, 7.36], "O16": [4.99, 7.62, 0.93], "O17": [-0.52, 7.84, 6.15], "O18": [5.62, 1.86, 1.36], "O19": [8.41, 4.07, 10.84], "O20": [6.07, 11.73, 3.92], "O21": [2.15, 5.17, 8.2], "O22": [10.06, 2.67, 4.63], "O23": [7.68, 6.67, 6.72], "O24": [0.89, 3.88, 10.21], "O25": [4.41, 1.62, 6.08], "O26": [2.54, 5.73, 0.32], "O27": [3.29, 10.88, 4.7], "O28": [9.12, -0.2, 4.6], "O29": [1.23, 0.35, 2.14], "O30": [2.76, -0.11, 10.47], "O31": [3.28, 3.02, 0.6], "O32": [5.83, 7.79, 3.59], "O33": [5.27, 1.02, 9.83], "O34": [-0.43, 5.56, 4.37], "O35": [0.93, 6.89, 2.11], "O36": [8.14, 5.87, 2.97], "O37": [4.39, 6.22, 8.71], "O38": [1.71, 8.08, 8.19], "O39": [9.53, 9.22, 1.45], "O40": [6.79, 6.54, 9.44], "O41": [3.18, 8.34, 5.77], "O42": [7.19, 1.91, 5.92], "O43": [7.02, 2.24, 8.62], "O44": [8.09, 4.61, 8.17], "O45": [1.83, 4.36, 2.76], "O46": [7.95, 9.43, 6.35], "O47": [5.34, 3.95, 9.29], "O48": [3.11, 2.7, 8.68], "O49": [8.62, 0.52, 7.54], "O50": [9.14, 12.41, 2.06], "O51": [3.34, 8.42, 10.37], "O52": [5.46, 3.86, 6.73], "O53": [7.6, 7.27, 0.99], "O54": [1.35, 13.51, 4.16], "O55": [4.26, 8.84, 8.1], "O56": [7.71, 1.47, 0.09], "O57": [8.6, 8.17, 4.15], "O58": [2.2, 3.26, 6.22], "O59": [4.01, -0.4, 2.04], "O60": [6.9, -1.09, 1.78], "O61": [2.76, 11.06, 7.49], "O62": [4.19, 2.66, 3.62], "O63": [8.66, 10.75, 9.94], "O64": [9.89, 2.33, 8.91], "O65": [3.8, 6.16, 2.57], "O66": [6.35, 9.64, 9.93], "O67": [5.17, 6.74, 6.21], "O68": [7.3, 2.79, 3.3], "O69": [0.91, -0.24, 4.74], "O70": [3.38, 8.62, 3.16], "O71": [10.54, 3.9, 6.92], "O72": [5.75, 9.67, 5.21], "Zr73": [6.19, 6.28, 2.16], "Zr74": [4.95, 2.17, 7.93], "Zr75": [7.76, 9.18, 0.33], "Zr76": [7.16, 0.15, 9.12], "Zr77": [3.02, 6.83, 7.28], "Zr78": [8.75, 6.02, 10.06], "Zr79": [9.77, 7.43, 2.54], "Zr80": [0.27, 10.77, 0.55], "Zr81": [10.62, 0.96, 3.77], "Zr82": [2.57, 9.82, 9.11], "Zr83": [2.13, -1.22, 3.24], "Zr84": [5.73, 3.05, 4.8], "Zr85": [5.13, 9.99, 3.16], "Zr86": [10.4, 0.12, 8.64], "Zr87": [6.22, 5.5, 7.68], "Zr88": [3.86, 4.08, 2.33], "Zr89": [1.07, 3.33, 8.03], "Zr90": [9.64, 2.4, 0.26], "Zr91": [5.27, 7.92, 9.79], "Zr92": [7.38, -0.11, 5.74], "Zr93": [3.96, 6.89, 4.46], "Zr94": [7.01, 7.96, 5.35], "Zr95": [8.51, 2.8, 7.26], "Zr96": [2.76, 7.63, 1.37], "Zr97": [10.51, 8.19, 8.39], "Zr98": [3.4, 4.5, 9.7], "Zr99": [1.14, 4.1, 4.72], "Zr100": [4.07, 1.07, 11.47], "Zr101": [4.12, 10.05, 6.43], "Zr102": [8.82, 4.11, 3.72], "Zr103": [6.63, 3.13, 10.69], "Zr104": [2.4, 1.22, 5.74], "Zr105": [7.3, 1.0, 2.21], "Zr106": [9.49, 5.68, 6.56], "Zr107": [9.9, 9.42, 5.4]}}, "gap_in_hse06_ev": 5.28, "gap_in_r2scan_ev": 4.11, "levels": [{"charges": "−2/−3", "above_valence_edge_in_hse06_ev": 2.52, "below_conduction_edge_in_hse06_ev": 2.76, "above_valence_edge_in_r2scan_ev": 1.56}, {"charges": "−3/−4", "above_valence_edge_in_hse06_ev": 1.84, "below_conduction_edge_in_hse06_ev": 3.44, "above_valence_edge_in_r2scan_ev": 1.18}, {"charges": "−2/−4", "above_valence_edge_in_hse06_ev": 2.18, "below_conduction_edge_in_hse06_ev": 3.1, "above_valence_edge_in_r2scan_ev": 1.37}], "vertical_levels": [{"from_charge": "−3", "to_charge": "−4", "above_valence_edge_in_hse06_ev": 3.59, "below_conduction_edge_in_hse06_ev": 1.69}, {"from_charge": "−4", "to_charge": "−3", "above_valence_edge_in_hse06_ev": 0.48, "below_conduction_edge_in_hse06_ev": 4.8}], "u_by_charge_in_hse06_ev": {"−3": -0.67}, "states_in_hse06": [{"charge": "−2", "unpaired_electrons": 0, "carriers": "on or beside the defect", "lowest_of_the_charges_tried_at_fermi_levels": "below 2.18 eV", "formation_energy_in_r2scan_ev": 14.83, "correction_included_in_hse06_ev": 0.86, "new_bonds_between_anions": ["O9–O35 at 1.46 Å"], "other_minima": [{"uncorrected_energy_over_this_in_hse06_ev": 0.6, "unpaired_electrons": 0}], "unpaired_electrons_tried_in_either_method": [0, 2], "starts": {"HSE06": 2, "r²SCAN": 31}, "largest_force_ev_per_angstrom": 0.035, "relaxed_positions_of_atoms_that_moved_over_0.15_angstrom": {"O4": [5.86, 4.64, 1.09], "O5": [1.34, 9.28, 1.37], "O7": [5.69, 11.17, 7.28], "O8": [2.49, 5.9, 5.65], "O9": [11.0, 6.7, 0.99], "O10": [10.17, 3.06, 2.42], "O16": [5.85, 7.96, 0.81], "O18": [5.82, 1.77, 0.96], "O19": [8.81, 4.3, 10.89], "O20": [6.1, 11.68, 3.77], "O22": [9.67, 2.39, 5.04], "O24": [1.1, 3.73, 10.04], "O26": [2.81, 5.54, 0.48], "O33": [5.13, 0.69, 9.61], "O35": [0.53, 6.53, 2.09], "O36": [8.22, 5.78, 3.07], "O39": [9.36, 9.25, 1.45], "O42": [7.03, 1.91, 5.92], "O45": [2.57, 5.06, 3.38], "O50": [9.21, 11.99, 2.1], "O51": [3.45, 8.37, 10.6], "O53": [8.1, 7.05, 1.0], "O54": [1.25, 13.74, 4.14], "O56": [8.11, 1.86, 0.29], "O60": [6.9, -1.0, 1.63], "O62": [4.33, 2.69, 3.32], "O63": [8.51, 10.82, 9.95], "O65": [4.23, 6.43, 2.18], "O66": [6.4, 9.5, 9.63], "O70": [3.13, 8.41, 3.1], "Zr73": [6.38, 6.34, 2.12], "Zr75": [7.63, 9.06, 0.27], "Zr76": [7.04, 0.01, 8.91], "Zr78": [8.7, 6.06, 9.89], "Zr79": [9.64, 7.5, 2.58], "Zr80": [0.09, 10.85, 0.65], "Zr85": [5.2, 9.96, 3.04], "Zr88": [3.96, 4.28, 2.12], "Zr90": [10.01, 2.65, 0.39], "Zr93": [3.9, 6.68, 4.3], "Zr95": [8.58, 2.73, 7.11], "Zr96": [2.37, 7.39, 1.37], "Zr99": [1.35, 4.32, 4.83], "Zr102": [8.93, 3.99, 3.8], "Zr103": [6.96, 3.25, 10.58], "Zr105": [7.44, 1.01, 2.08]}}, {"charge": "−3", "unpaired_electrons": 1, "carriers": "on or beside the defect", "formation_energy_in_r2scan_ev": 16.39, "correction_included_in_hse06_ev": 1.4, "atoms_with_most_spin": [{"atom": "O9", "spin": 0.81, "from_where_the_vacancy_was_made_angstrom": 3.1, "bonds": "Zr at 2.19, Zr at 2.32, Zr at 2.46 Å"}, {"atom": "O6", "spin": 0.15, "from_where_the_vacancy_was_made_angstrom": 5.2, "bonds": "Zr at 2.08, Zr at 2.10, Zr at 2.11 Å"}], "unpaired_electrons_tried_in_either_method": [1], "starts": {"HSE06": 4, "r²SCAN": 20}, "largest_force_ev_per_angstrom": 0.023, "relaxed_positions_of_atoms_that_moved_over_0.15_angstrom": {"O1": [10.83, 1.12, 10.49], "O2": [0.84, 1.36, 7.36], "O3": [9.95, 6.34, 8.48], "O4": [5.79, 4.34, 1.28], "O5": [1.18, 9.31, 1.34], "O6": [8.77, 8.38, 9.61], "O7": [5.74, 10.98, 7.23], "O8": [2.42, 5.89, 5.71], "O9": [10.34, 7.43, -0.07], "O10": [10.11, 3.29, 2.49], "O11": [0.48, 10.34, 9.42], "O12": [8.13, 4.34, 5.91], "O13": [11.24, 8.69, 3.93], "O14": [4.87, 4.06, 4.19], "O15": [10.14, 10.08, 7.42], "O16": [5.67, 8.09, 0.78], "O17": [-0.27, 8.0, 6.2], "O18": [5.84, 0.83, 0.38], "O19": [9.02, 4.58, 10.99], "O21": [2.29, 5.24, 8.34], "O22": [9.99, 2.67, 5.0], "O23": [7.76, 6.75, 6.56], "O25": [4.22, 1.52, 6.05], "O26": [3.33, 6.24, -0.18], "O27": [3.42, 10.62, 4.56], "O30": [2.58, 0.11, 10.69], "O31": [3.09, 3.01, 0.79], "O32": [5.96, 7.93, 3.22], "O33": [4.61, 0.52, 9.26], "O35": [0.84, 6.75, 1.63], "O36": [7.57, 5.67, 3.34], "O37": [4.91, 6.46, 8.12], "O38": [1.73, 8.27, 8.33], "O39": [9.39, 9.6, 1.31], "O40": [6.79, 6.1, 10.38], "O41": [3.48, 8.1, 5.78], "O42": [7.18, 1.76, 5.8], "O43": [6.72, 2.15, 8.79], "O44": [7.65, 4.56, 8.47], "O45": [2.46, 4.91, 3.4], "O46": [8.04, 9.28, 6.03], "O47": [4.97, 3.83, 9.52], "O48": [2.86, 2.69, 8.75], "O49": [8.33, 0.48, 7.61], "O51": [3.49, 8.85, 10.58], "O52": [5.66, 3.56, 6.77], "O53": [8.17, 7.32, 1.21], "O54": [1.37, 13.67, 4.14], "O55": [4.13, 8.89, 8.18], "O56": [7.81, 2.36, 0.43], "O57": [8.88, 8.13, 3.91], "O59": [3.91, -0.62, 1.95], "O61": [2.6, 10.91, 7.26], "O62": [4.64, 1.98, 2.64], "O63": [8.27, 11.06, 10.16], "O64": [9.7, 2.47, 8.57], "O65": [4.29, 6.13, 2.33], "O66": [6.3, 9.47, 9.64], "O67": [5.49, 6.39, 5.37], "O68": [7.36, 2.63, 3.3], "O70": [3.21, 8.37, 3.06], "O71": [10.85, 4.36, 6.96], "O72": [5.81, 9.49, 5.1], "Zr73": [6.34, 6.35, 1.79], "Zr74": [4.65, 2.27, 8.06], "Zr75": [7.49, 9.21, 0.38], "Zr76": [6.73, 0.04, 9.12], "Zr77": [2.95, 6.93, 7.43], "Zr78": [8.85, 6.34, 10.14], "Zr79": [10.19, 7.92, 2.2], "Zr80": [0.06, 11.16, 0.54], "Zr81": [10.53, 1.19, 3.77], "Zr82": [2.62, 10.19, 9.2], "Zr84": [5.59, 2.27, 4.58], "Zr86": [10.07, 0.28, 8.69], "Zr87": [6.27, 5.42, 7.0], "Zr88": [4.02, 3.97, 2.39], "Zr90": [9.82, 2.82, 0.58], "Zr91": [5.09, 7.82, 9.79], "Zr92": [7.41, -0.29, 5.68], "Zr93": [3.73, 6.57, 4.32], "Zr94": [7.16, 7.79, 4.86], "Zr95": [8.1, 2.75, 7.32], "Zr96": [2.55, 7.58, 1.26], "Zr97": [10.54, 8.39, 8.51], "Zr98": [3.02, 4.39, 10.04], "Zr100": [4.17, 1.04, 11.61], "Zr102": [8.74, 4.09, 3.88], "Zr103": [6.89, 3.85, 10.32], "Zr104": [2.19, 1.18, 5.86], "Zr105": [7.3, 1.05, 1.94], "Zr106": [9.66, 5.9, 6.48]}}, {"charge": "−4", "unpaired_electrons": 0, "lowest_of_the_charges_tried_at_fermi_levels": "above 2.18 eV", "formation_energy_in_r2scan_ev": 17.57, "correction_included_in_hse06_ev": 2.19, "unpaired_electrons_tried_in_either_method": [0], "starts": {"HSE06": 2, "r²SCAN": 12}, "largest_force_ev_per_angstrom": 0.013, "relaxed_positions_of_atoms_that_moved_over_0.15_angstrom": {"O1": [10.82, 1.07, 10.51], "O2": [0.81, 1.33, 7.34], "O3": [9.96, 6.36, 8.49], "O4": [5.8, 4.42, 1.25], "O5": [1.25, 9.28, 1.31], "O6": [8.84, 8.41, 9.63], "O7": [5.72, 10.93, 7.23], "O8": [2.33, 5.87, 5.72], "O9": [10.48, 7.01, 0.3], "O10": [9.86, 3.81, 2.16], "O11": [0.48, 10.29, 9.39], "O12": [8.13, 4.27, 5.87], "O13": [11.33, 8.67, 3.95], "O14": [4.89, 3.99, 4.17], "O15": [10.12, 10.07, 7.38], "O16": [5.6, 8.12, 0.76], "O17": [-0.31, 7.95, 6.17], "O18": [5.86, 0.7, 0.3], "O19": [8.95, 4.48, 10.57], "O21": [2.27, 5.21, 8.32], "O23": [7.71, 6.68, 6.46], "O25": [4.23, 1.47, 6.07], "O26": [3.37, 6.2, -0.21], "O27": [3.41, 10.68, 4.57], "O30": [2.61, 0.06, 10.65], "O31": [3.13, 2.98, 0.78], "O32": [6.02, 8.0, 3.14], "O33": [4.6, 0.52, 9.22], "O35": [1.17, 6.79, 2.06], "O36": [7.51, 5.79, 3.38], "O37": [4.9, 6.41, 8.06], "O38": [1.7, 8.23, 8.34], "O39": [9.45, 9.58, 1.31], "O40": [6.85, 6.16, 10.38], "O41": [3.36, 8.1, 5.76], "O42": [7.25, 1.71, 5.83], "O43": [6.69, 2.14, 8.77], "O44": [7.53, 4.53, 8.31], "O45": [2.5, 4.76, 3.44], "O46": [8.03, 9.21, 5.98], "O47": [4.94, 3.85, 9.46], "O48": [2.84, 2.65, 8.76], "O49": [8.32, 0.42, 7.63], "O51": [3.54, 8.83, 10.51], "O52": [5.61, 3.5, 6.67], "O53": [8.13, 7.39, 1.26], "O56": [7.66, 2.42, 0.47], "O57": [8.95, 8.13, 3.87], "O59": [3.93, -0.58, 1.94], "O60": [6.99, -0.97, 1.89], "O61": [2.58, 10.86, 7.25], "O62": [4.89, 1.97, 2.48], "O63": [8.28, 11.06, 10.17], "O64": [9.67, 2.4, 8.64], "O65": [4.24, 6.15, 2.34], "O66": [6.35, 9.44, 9.59], "O67": [5.38, 6.41, 5.27], "O70": [3.34, 8.46, 3.06], "O71": [10.73, 4.21, 6.96], "O72": [5.78, 9.44, 5.09], "Zr73": [6.31, 6.42, 1.74], "Zr74": [4.65, 2.27, 8.05], "Zr75": [7.53, 9.24, 0.38], "Zr76": [6.73, 0.02, 9.12], "Zr77": [2.93, 6.91, 7.43], "Zr78": [9.11, 6.44, 10.34], "Zr79": [10.33, 7.83, 2.18], "Zr80": [0.12, 11.1, 0.5], "Zr82": [2.62, 10.11, 9.17], "Zr84": [5.66, 2.26, 4.64], "Zr86": [10.06, 0.24, 8.7], "Zr87": [6.21, 5.38, 6.87], "Zr88": [4.1, 3.95, 2.37], "Zr90": [9.71, 2.83, 0.48], "Zr91": [5.15, 7.8, 9.73], "Zr92": [7.41, -0.37, 5.71], "Zr93": [3.6, 6.59, 4.31], "Zr94": [7.18, 7.73, 4.75], "Zr95": [8.09, 2.75, 7.34], "Zr97": [10.51, 8.39, 8.43], "Zr98": [3.0, 4.38, 10.03], "Zr100": [4.22, 1.01, 11.52], "Zr101": [4.14, 9.9, 6.35], "Zr103": [6.9, 3.97, 10.25], "Zr104": [2.21, 1.14, 5.86], "Zr105": [7.19, 1.14, 1.97], "Zr106": [9.6, 5.82, 6.52]}}]}